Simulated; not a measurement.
{"formula": "RbBr", "space_group": "Fm-3m", "property": "sound speeds, the Debye temperature, and rough estimates of the thermal conductivity", "method": {"name": "Christoffel's equation for sound, starting from the crystal as relaxed in r²SCAN", "program": "VASP 6.6.1", "run_in": "r²SCAN", "by_quantity": ["Debye temperature, longitudinal speed of sound, transverse speed of sound: r²SCAN, from the elastic constants"], "in_general": "The elastic constants, from strained cells in the ground state's own method, give the speeds and the Debye temperature. Cahill's model gives the conductivity of a glass, and Slack's formula a rough one for the crystal, with no scattering calculated and the anharmonicity guessed from Poisson's ratio. In our test on 51 measured crystals, with r²SCAN's elastic constants, Slack's was typically off by a factor of 2.6, either way. The ground state's own program gives the stresses. Our own scripts fit the elastic constants to them, and apply the published formulas."}, "values": {"longitudinal_sound_speed_of_a_polycrystal_in_km/s": 2.66, "shear_sound_speed_of_a_polycrystal_in_km/s": 1.46, "Debye_mean_of_the_sound_speeds_in_km/s": 1.55, "highest_sound_speed_in_any_direction_in_km/s": 3.22, "lowest_sound_speed_in_any_direction_in_km/s": 1.1, "acoustic_impedance_of_a_polycrystal_in_MRayl": 8.8, "Debye_temperature_from_the_elastic_constants_in_K": 133, "least_lattice_thermal_conductivity_at_300_K_by_Cahill's_model_in_W/(m_K)": 0.26, "lattice_thermal_conductivity_at_300_K_by_Slack's_formula_in_W/(m_K)": 1.6}, "structure": {"cell": {"a": 6.927}, "sites": [["Rb", "4a", 0, 0, 0], ["Br", "4b", 0.5, 0.5, 0.5]], "relaxed_in": "r²SCAN", "starting_structure": "a measured one from the Crystallography Open Database"}, "notes_on_the_results": {"notes": ["Sound, from the elastic constants by VASP's r²SCAN: in a polycrystal 2.66 km/s lengthwise and 1.46 in shear, from a bulk modulus of 14.0 GPa, a shear modulus of 7.1 GPa and a density of 3.31 g/cm³. Its acoustic impedance is 8.8 MRayl.", "The three waves' speeds in km/s are 3.22, 1.10 and 1.10 along a. Over all directions they range from 1.10 to 3.22.", "Debye temperature: 133 K, from a mean speed of 1.55 km/s, which is over the single crystal's directions and weights the slowest waves most.", "Cahill's model gives 0.26 W/(m K) at 300 K for the conductivity that its lattice would have as a glass, which is roughly the least that it could have.", "Slack's formula gives 1.6 W/(m K) at 300 K, for 2 atoms in the primitive cell and a Grüneisen parameter of 1.68, which is only guessed from Poisson's ratio, 0.28. No scattering of phonons was calculated."]}, "run_times": {"this_calculation": ["The learned potential PET-OMat, finite-difference Hessian to precondition DFT's relaxation, 2 runs (2 atoms): 1 s each on 4 vCPUs.", "VASP, r²SCAN relaxation in a fixed cell for the elastic constants, 2 runs (2 atoms, 6×6×6 k-mesh, 1 step): 43 to 58 s each on 4 vCPUs (Intel Xeon).", "Together these used 6.9 vCPU-minutes."]}}